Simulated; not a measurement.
{"formula": "CrMnRu", "space_group": "Imma", "property": "a calculation that gave no result", "of": {"calculation": "magnetocrystalline anisotropy", "settings": {"functional": "r2SCAN", "self-consistent": false}}, "method": {"name": "magnetocrystalline anisotropy, for the crystal as relaxed in r²SCAN", "program": "dft"}, "notes": ["The remaining notes are on the crystal's structure and ground state.", "r²SCAN can give a metal moments that are too large, or that the real one lacks, and can choose the wrong order."], "structure": {"cell": {"a": 4.723, "b": 4.735, "c": 6.551}, "sites": [["Cr", "4c", 0.25, 0.25, 0.25], ["Mn", "4a", 0, 0, 0], ["Ru", "4e", 0, 0.25, 0.628]], "relaxed_in": "r²SCAN", "starting_structure": "a calculated one from the Alexandria database"}, "ground_state": {"method": "r²SCAN", "program": "dft", "energy_above_hull_meV_per_atom": 307, "magnetic_order": "ferrimagnetic"}, "notes_on_the_results": {"notes": ["The anisotropy is not settled, since the spins' response to spin–orbit coupling comes out unstable. An unstable response may be the method's fault, or the calculated collinear order may be no minimum."]}, "run_times": {"this_calculation": ["r²SCAN single point with force-theorem magnetic anisotropy, stopped by an error, 3 runs (6 atoms, 8×8×8 k-mesh, spin-polarised): 30 to 49 s each on 16 vCPUs (AMD EPYC), summing to 1.9 min."]}}